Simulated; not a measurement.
{"formula": "Y3Ga5SiO14", "space_group": "P3", "property": "electric field gradients and quadrupole couplings", "method": {"name": "r²SCAN", "program": "dft", "known_error": "In our tests on 74 crystals, 83 quadrupole couplings of various elements lay typically 10% from the measured ones, and within 25% four times in five, though small ones can be far off."}, "notes": ["The gradients are for atoms at rest. Vzz is the tensor's principal value of largest size. A coupling is the size of eQVzz/h, for the isotope's tabulated quadrupole moment Q (Stone, IAEA, INDC(NDS)-0833, 2021). A site's number counts its element's sites in the structure's order.", "The remaining notes are on the crystal's structure and ground state.", "The gap in r²SCAN is typically 20 to 30% too narrow, by our tests."], "caution": "Some of these results are doubtful; see the notes after them.", "values": {"sites": {"Y": {"Vzz_1e21_V_per_m2": -9.42, "asymmetry": 0.83}, "Ga1": {"Vzz_1e21_V_per_m2": -7.46, "asymmetry": 0.0, "Vzz_axis": "along c (towards a neighbouring O)", "isotope": "69Ga", "quadrupole_coupling_size_MHz": 30.9, "highest_NQR_line_MHz": 15.4}, "Ga2": {"Vzz_1e21_V_per_m2": -2.26, "asymmetry": 0.0, "Vzz_axis": "along c", "isotope": "69Ga", "quadrupole_coupling_size_MHz": 9.33, "highest_NQR_line_MHz": 4.67}, "Ga3": {"Vzz_1e21_V_per_m2": -10.6, "asymmetry": 0.6, "Vzz_axis": "at 25° to its shortest bond (to O)", "isotope": "69Ga", "quadrupole_coupling_size_MHz": 43.8, "highest_NQR_line_MHz": 23.2}, "Si": {"Vzz_1e21_V_per_m2": -2.35, "asymmetry": 0.0}, "O1": {"Vzz_1e21_V_per_m2": 5.91, "asymmetry": 0.0, "isotope": "17O", "quadrupole_coupling_size_MHz": 3.66, "highest_NQR_line_MHz": 1.1}, "O2": {"Vzz_1e21_V_per_m2": 3.89, "asymmetry": 0.0, "isotope": "17O", "quadrupole_coupling_size_MHz": 2.41, "highest_NQR_line_MHz": 0.723}, "O3": {"Vzz_1e21_V_per_m2": -4.07, "asymmetry": 0.58, "isotope": "17O", "quadrupole_coupling_size_MHz": 2.52, "highest_NQR_line_MHz": 0.715}, "O4": {"Vzz_1e21_V_per_m2": 5.68, "asymmetry": 0.92, "isotope": "17O", "quadrupole_coupling_size_MHz": 3.51, "highest_NQR_line_MHz": 0.942}, "O5": {"Vzz_1e21_V_per_m2": 5.11, "asymmetry": 0.78, "isotope": "17O", "quadrupole_coupling_size_MHz": 3.16, "highest_NQR_line_MHz": 0.867}, "O6": {"Vzz_1e21_V_per_m2": -4.64, "asymmetry": 0.86, "isotope": "17O", "quadrupole_coupling_size_MHz": 2.87, "highest_NQR_line_MHz": 0.778}}}, "structure": {"cell": {"a": 7.932, "c": 5.017}, "sites": [["Y", "3d", 0.3152, 0.072, 0], ["Ga", "1a", 0, 0, 0.4573], ["Ga", "1b", "1/3", "2/3", 0.9866], ["Ga", "3d", 0.0937, 0.6643, 0.4845], ["Si", "1c", "2/3", "1/3", 0.5403], ["O", "1a", 0, 0, 0.8141], ["O", "1c", "2/3", "1/3", 0.2181], ["O", "3d", 0.0203, 0.8107, 0.2717], ["O", "3d", 0.1075, 0.5119, 0.2258], ["O", "3d", 0.182, 0.4397, 0.7463], ["O", "3d", 0.4704, 0.3191, 0.6747]], "relaxed_in": "r²SCAN", "starting_structure": "a guess, made by putting other elements into another crystal's structure, and relaxing or resizing it with learned potentials"}, "ground_state": {"method": "r²SCAN", "program": "dft", "energy_above_hull_meV_per_atom": 56, "magnetic_order": "none"}, "notes_on_the_results": {"notes": ["By Löwdin's projections, Ga1's p orbital along the axis of Vzz holds 0.47 electrons, and the two across it 0.43 each on average; Ga2's p orbital along the axis of Vzz holds 0.44 electrons, and the two across it 0.42 each on average; Ga3's p orbital along the axis of Vzz holds 0.45 electrons, and the two across it 0.42 each on average. These counts move charge from anions to cations, so they compare only between sites with like neighbours, and to about 0.03 electron. In our tests an imbalance of under 0.2 electron followed the gradient poorly.", "Where the asymmetry is near 1, Vzz's sign and axis say little."]}, "run_times": {"this_property": ["r²SCAN single point with electric field gradients (23 atoms, 162 k-points): 12 s on 16 vCPUs (AMD EPYC).", "r²SCAN single point (23 atoms, 162 k-points): 20 s on 16 vCPUs (AMD EPYC).", "Together these used 8.5 vCPU-minutes."]}}